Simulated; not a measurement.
{"formula": "NaLi2Cl3", "space_group": "I4/mmm", "property": "Bader charges", "method": {"name": "r²SCAN, with Bader's analysis of the density", "program": "our DFT code", "known_error": "In our tests on over 100 crystals, our DFT code's and VASP's mean charges of an element differed by 0.01 e in the median, and by about 0.3 e at most, in perchlorates, where our DFT code's match a calculation with all the electrons."}, "notes": ["A Bader charge is not an oxidation state: in a salt it's usually smaller, and in an alloy it also counts how the atoms share the space.", "Our own script averages the atoms' charges, and gives any maximum of the density on a bond between two like atoms of a non-metal or metalloid to those atoms.", "The remaining notes are on the crystal's structure and ground state.", "The gap of a halide in r²SCAN is typically 25 to 35% too narrow, by our tests."], "values": {"mean_charges_e": {"Na": 0.87, "Li": 0.92, "Cl": -0.9}, "mean_basin_volumes_Å3": {"Na": 8.2, "Li": 3.9, "Cl": 32.1}}, "structure": {"cell": {"a": 3.774, "c": 15.794}, "sites": [["Na", "2a", 0, 0, 0], ["Li", "4e", 0, 0, 0.3293], ["Cl", "2b", 0, 0, 0.5], ["Cl", "4e", 0, 0, 0.1725]], "relaxed_in": "r²SCAN", "starting_structure": "a calculated one from the Alexandria database"}, "ground_state": {"method": "r²SCAN", "program": "our DFT code", "energy_above_hull_meV_per_atom": 26, "magnetic_order": "none"}, "run_times": {"this_property": ["Our DFT code, r²SCAN single point with Bader charges (6 atoms, 400 k-points): 7 s on 4 vCPUs (Intel Xeon)."]}}